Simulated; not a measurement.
{"formula": "SrAu6Si", "space_group": "R-3m", "property": "band gap", "method": {"name": "HSE06, without phonons or spin–orbit coupling", "program": "dft", "known_error": "In our tests HSE06 closed several narrow gaps, of up to 0.3 eV, and an optical one of 0.75 eV. A zero can also be false where the real crystal has a lower symmetry."}, "values": {"band_gap_eV": 0.0, "band_gap_with_spin_orbit_eV": null}, "structure": {"cell": {"a": 6.728, "c": 13.198}, "sites": [["Sr", "3a", 0, 0, 0], ["Au", "18h", 0.1356, 0.8644, 0.2317], ["Si", "3b", 0, 0, 0.5]], "relaxed_in": "r²SCAN", "starting_structure": "a calculated one from the Alexandria database"}, "ground_state": {"method": "r²SCAN", "program": "dft", "energy_above_hull_meV_per_atom": 57, "band_gap_eV": 0.0, "band_gap_with_spin_orbit_eV": 0.0, "magnetic_order": "none"}, "notes_on_the_results": {"notes": ["HSE06 with spin–orbit coupling wasn't run, since so plain a metal would have no gap with it either."]}, "run_times": {"this_property": ["HSE06 single point with band energies (8 atoms, 80 k-points, bands at 6 k-points): 22 s on 16 vCPUs (AMD EPYC)."]}}